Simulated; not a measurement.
{"formula": "Y3Fe5O12", "space_group": "Ia-3d", "property": "sound speeds, the Debye temperature, and rough estimates of the thermal conductivity", "method": {"name": "Christoffel's equation for sound, starting from the crystal as relaxed in revPBE", "program": "dft", "run_in": "revPBE", "by_quantity": ["Debye temperature, longitudinal speed of sound, transverse speed of sound: revPBE, from the elastic constants"], "in_general": "The elastic constants, from strained cells in the ground state's own method, give the speeds and the Debye temperature. Cahill's model gives the conductivity of a glass, and Slack's formula a rough one for the crystal, with no scattering calculated and the anharmonicity guessed from Poisson's ratio. In our test on 51 measured crystals, with r²SCAN's elastic constants, Slack's was typically off by a factor of 2.6, either way. The ground state's own program gives the stresses. Our own scripts fit the elastic constants to them, and apply the published formulas."}, "structure": {"cell": {"a": 12.511}, "sites": [["Y", "24c", 0.125, 0, 0.25], ["Fe", "16a", 0, 0, 0], ["Fe", "24d", 0.375, 0, 0.25], ["O", "96h", 0.0269, 0.0559, 0.6509]], "relaxed_in": "revPBE", "starting_structure": "a measured one from the Crystallography Open Database"}, "values": {"longitudinal_sound_speed_of_a_polycrystal_in_km/s": 6.63, "shear_sound_speed_of_a_polycrystal_in_km/s": 3.55, "Debye_mean_of_the_sound_speeds_in_km/s": 3.97, "highest_sound_speed_in_any_direction_in_km/s": 6.66, "lowest_sound_speed_in_any_direction_in_km/s": 3.49, "acoustic_impedance_of_a_polycrystal_in_MRayl": 33.2, "Debye_temperature_from_the_elastic_constants_in_K": 512, "least_lattice_thermal_conductivity_at_300_K_by_Cahill's_model_in_W/(m_K)": 1.19, "lattice_thermal_conductivity_at_300_K_by_Slack's_formula_in_W/(m_K)": 2.0}, "notes_on_the_results": {"notes": ["Sound, from the elastic constants by the DFT code's revPBE: in a polycrystal 6.63 km/s lengthwise and 3.55 in shear, from a bulk modulus of 136 GPa, a shear modulus of 63.1 GPa and a density of 5.01 g/cm³. Its acoustic impedance is 33.2 MRayl.", "The three waves' speeds in km/s are 6.59, 3.59 and 3.59 along a. Over all directions they range from 3.49 to 6.66.", "Debye temperature: 512 K, from a mean speed of 3.97 km/s, which is over the single crystal's directions and weights the slowest waves most.", "Cahill's model gives 1.19 W/(m K) at 300 K for the conductivity that its lattice would have as a glass, which is roughly the least that it could have.", "Slack's formula gives 2 W/(m K) at 300 K, for 80 atoms in the primitive cell and a Grüneisen parameter of 1.77, which is only guessed from Poisson's ratio, 0.30. No scattering of phonons was calculated."]}, "run_times": {"this_calculation": ["revPBE relaxation in a fixed cell for the elastic constants, 3 runs (80 atoms, 4×4×4 k-mesh, spin-polarised): from 85 s (1 step) to 27 min (6 steps) on 16 vCPUs, summing to 40 min."]}}